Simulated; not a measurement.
{"formula": "PdAl", "space_group": "Pm-3m", "property": "the formation energy and the cohesive energy", "method": {"name": "the RPA on formation and cohesion, starting from the crystal as relaxed in r²SCAN", "program": "VASP 6.6.1", "as_run": ["VASP calculated the energy by the RPA, with exact exchange, on r²SCAN's orbitals, for the structure that r²SCAN relaxed, and moved no atom."], "by_quantity": ["formation energy, cohesive energy: RPA"], "in_general": "Exact exchange plus correlation in the random-phase approximation (RPA), on r²SCAN's orbitals, for the relaxed crystal, its elements and most free atoms, without vibrations. It takes metals and magnets. In our tests it missed 41 measured formation enthalpies by 0.05 eV per atom on average, and r²SCAN by 0.07. Twelve light insulators' cohesive energies were 0.1 to 0.4 eV per atom below the measurements in Goldzak et al. (2022). VASP gives the exchange and correlation energies. In a second check, our DFT code repeats them for the crystal and most elements, but no free atom. Our own scripts combine and extrapolate runs with several cutoffs, k-meshes, boxes and frozen cores.", "caveats": ["The error is judged from the changes with the k-mesh and from tests against a second program. The cohesive energy's error also has an allowance for the free atoms, which is largest, and partly a guess, for an open d shell. Both errors leave out the RPA's own error.", "The RPA's orbitals, r²SCAN's and not PBEsol's, were chosen here partly because they matched measured energies and volumes slightly better, in tests that may have included this crystal."]}, "notes": ["VASP calculated the energy by the RPA, with exact exchange, on r²SCAN's orbitals, for the structure that r²SCAN relaxed, and moved no atom.", "The exact exchange has a correction for the frozen outer core of Al, from separate runs with and without those shells in the valence.", "The error is judged from the changes with the k-mesh and from tests against a second program. The cohesive energy's error also has an allowance for the free atoms, which is largest, and partly a guess, for an open d shell. Both errors leave out the RPA's own error. Between two forms of one formula the elements cancel, which usually leaves an error of 0.01 to 0.025 eV per atom. The calculations went as far as 216 k-points for PdAl, with reduced cutoffs on the finest mesh."], "values": {"formation_energy_by_the_RPA_in_eV_per_atom": -0.89, "cohesive_energy_by_the_RPA_in_eV_per_atom": 4.29}, "structure": {"cell": {"a": 3.052}, "sites": [["Pd", "1a", 0, 0, 0], ["Al", "1b", 0.5, 0.5, 0.5]], "relaxed_in": "r²SCAN", "starting_structure": "a calculated one from the Materials Project"}, "notes_on_the_results": {"notes": ["Formation energy by the RPA: −0.89 ± 0.03 eV per atom, from fcc Pd (space group Fm-3m) and fcc Al (space group Fm-3m), whose energies were found beforehand. Solid Pd and Al are as r²SCAN+rVV10 relaxed them.", "r²SCAN itself gives a formation energy of −0.892 eV per atom. From the RPA's forms of the elements, without the false moments that it gives metallic Pd, it would give about −0.90.", "Cohesive energy by the RPA: 4.29 ± 0.07 eV per atom, from free atoms, without zero-point motion. For comparison, it gives 3.57 for fcc Pd and 3.22 for fcc Al, in eV per atom.", "r²SCAN itself gives a cohesive energy of 4.74 eV per atom."], "on_the_method": {"uncertainty_of_the_calculation": {"formation energy": "0.03 eV per atom", "cohesive energy": "0.07 eV per atom"}}}, "run_times": {"this_calculation": ["Choice of k-meshes: 1 s on 4 vCPUs (AMD EPYC).", "VASP, r²SCAN ground state (2 atoms, 24×24×24 k-mesh): 45 s on 16 vCPUs (AMD EPYC).", "VASP, RPA@r²SCAN total energy with its ground state (2 atoms, 4×4×4 k-mesh, 460 eV cutoff, all bands, 307 eV response cutoff): 99 s on 16 vCPUs (AMD EPYC).", "VASP, EXX@r²SCAN energy with its ground state, 2 runs (2 atoms, 4×4×4 k-mesh): 13 to 17 s each on 16 vCPUs (AMD EPYC).", "VASP, RPA@r²SCAN total energy at reduced cutoffs with its ground state, 3 runs (2 atoms, 380 eV cutoff, bands to 220 eV, 150 eV response cutoff): from 46 s (4×4×4 k-mesh) to 2.5 min (6×6×6 k-mesh) on 16 vCPUs, summing to 4.5 min.", "Together these used 2.0 vCPU-hours."]}}